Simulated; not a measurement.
{"title": "On β-ZrF₄(100), one Zr atom takes 3 OCH₃ in exchange for the surface's halide", "sort": "ligand exchange", "process": "A model of a step in thermal atomic layer etching. Materials and reagents are varied systematically, so this pair needn't be a known or workable etch.", "surface": "β-ZrF₄(100). The reacting atom is one of the top Zr atoms, chosen for its low coordination. It starts with 6 F as neighbours, of which 1 F is terminal.", "notation": "Each energy is that of its equation's right side less the left, so it's negative where energy is released. What isn't in square brackets is a gas.", "series": [{"series": "On fluorides and fluorinated surfaces, a metal atom takes 3 OCH₃ in exchange for the surface's halide", "what_changes": "the surface", "here": "β-ZrF₄(100)"}, {"series": "On surfaces of ZrF₄, a metal atom takes 3 OCH₃ in exchange for the surface's halide", "what_changes": "the face or the site", "here": "β-ZrF₄(100)"}, {"series": "On β-ZrF₄(100), one Zr atom takes 3 of an anionic ligand in exchange for the surface's halide", "what_changes": "the ligand", "here": "OCH₃"}, {"series": "On β-ZrF₄(100), one Zr atom takes one OCH₃ after another", "what_changes": "their number", "here": 3}], "method": {"slab": "The slab was cut from the crystal, at r²SCAN+rVV10's lattice, as a stoichiometric and nonpolar one whose ending the learned potential PET-MAD chose. Both its sides were relaxed in r²SCAN+rVV10 before its lowest atoms were held. For this record DFT relaxed all but the 54 held atoms of the slab's 160 (Zr₃₂F₁₂₈), in a periodic cell of 12.59 by 12.59 Å at 75° (1.54 nm²) that is 32.5 Å high.", "dft": "Plane-wave PAW DFT in our DFT code, with a cutoff of 570 eV (around which the plane waves fade out), the Γ point alone, Gaussian smearing of 0.02 eV and a dipole correction. Each gas is one molecule in a box, at the same cutoff. Structures were converged on r²SCAN+rVV10's own forces, to 0.03 eV/Å unless a doubt says otherwise, by our optimiser, in which a learned potential only chooses the next point. Each energy is then a single point with a search for lower electronic states, magnetic ones included. The values in HSE06-D3(BJ), rev-vdW-DF2, RPBE and ωB97M-V are such single points on r²SCAN+rVV10's structures, and not those methods' own minima or saddles. RPBE has no dispersion term, so can put a state that dispersion binds, as it does a large adsorbed molecule, far too high.", "search": "Each changed surface was searched with the potential PET-MAD-S 1.6, learned from r²SCAN without spin, with D3(BJ) added, in 432 to 480 relaxations from random starts, short hot dynamics, ligands placed anew and hops of anions. Only forms in which every ligand is whole and bonded to the reacting atom, and no other metal atom has moved by over 1.6 Å, were counted. Those counts include a deeper search, from new starts and with more moves of anions, for the surface with 2 OCH₃ on its Zr atom and 2 F fewer, the surface with 3 OCH₃ on its Zr atom and 3 F fewer and the surface without its Zr atom and 4 F. The vacancy was also searched without the limit on moves, which gained 0.1 eV at most. Molecules' shapes and spins were searched with the learned potential OrbMol-v2. DFT relaxed the lowest one or few of each, and its own lowest is given. A lower form may exist.", "crystal": "The bulk crystal is ZrF₄ in the space group C2/c, relaxed in r²SCAN+rVV10, with a 3×3×4 mesh of k-points."}, "known_errors": ["This sort missed our check against the temperatures at which chlorosilanes and TiCl₄ begin to etch fluoride powders, which tests only an order. Over 17 cases, the energy of an atom's whole removal from one flat face in r²SCAN+rVV10 put 28 of 38 like pairs (74%) in the measured order, where the mark was 75% and chance gives 50%. Those cases rest on seven slabs, and no other ligand or sort of surface was tested.", "A search with twice the effort and another seed led DFT to a form of one of the changed surfaces over 0.1 eV lower in 11 of 46 repeated cases (by up to 1.33 eV). Those repeats were made without any deeper search. On halides, slabs with 1.5 to 2.1 times the atoms changed 12 cases' energies by 0.076 eV on average (2.1% of their mean size), and by at most 0.22. VASP, on the same structures and where it found the same total moments, changed 26 cases' energies by 0.035 eV on average (1.3% of their mean size), and by at most 0.18. A finer k-mesh changed 24 cases' energies by 0.007 eV on average (0.2% of their mean size), and by at most 0.08.", "With two or more ligands on the atom, one search alone can miss a far lower form. ", "Molecules and crystals passed our check of the changes between like cases, against measured or tabulated enthalpies, which include the vibrations that these energies lack. r²SCAN+rVV10's mean errors, with their shares of the enthalpies' mean size, were 0.17 eV (5%) for 19 sublimations of halides, 0.10 eV (9%) for 13 gaseous dimers and adducts, 0.31 eV (33%) for 9 gas reactions that each exchange two to four F for Cl (half of it from InF₃ alone) and 0.33 eV (35%) for 4 reactions that form gaseous acetylacetonates. In the first two groups its values mostly lie above the enthalpies. On r²SCAN+rVV10's structures the four shares were 4, 8, 50 and 52% in HSE06-D3(BJ); 11, 10, 39 and 46% in rev-vdW-DF2; 43, 42, 41 and 53% in RPBE; 4, 5, 35 and 24% in ωB97M-V.", "Energies are electronic ones, extrapolated to no smearing, with no zero-point, thermal or entropy terms and no spin–orbit coupling. They hold for this slab and coverage, and the slab's size wasn't varied for this case.", "These are differences between minima. No barrier was calculated, nor any decomposition of the ligands, and each gas is the one written molecule, though some would condense or form larger ones."], "values": [{"quantity": "energy to take up the last ligand from its acid", "definition": "[the surface with 2 OCH₃ on its Zr atom and 2 F fewer] + CH₃OH → [the surface with 3 OCH₃ on its Zr atom and 3 F fewer] + HF", "eV": {"r²SCAN+rVV10": 0.47, "HSE06-D3(BJ)": 0.48, "rev-vdW-DF2": 0.48, "RPBE": 0.95, "ωB97M-V": 0.44}, "agreement": "The 4 methods with dispersion agree on the sign, and span 0.04 eV, or 9% of r²SCAN+rVV10's value. RPBE, without dispersion, has the same sign as r²SCAN+rVV10."}, {"quantity": "energy for the atom to leave with its ligands", "definition": "[the surface with 3 OCH₃ on its Zr atom and 3 F fewer] → [the surface without its Zr atom and 4 F] + ZrF(OCH₃)₃", "eV": {"r²SCAN+rVV10": 4.1, "HSE06-D3(BJ)": 3.66, "rev-vdW-DF2": 3.17, "RPBE": 0.49, "ωB97M-V": 4.12}, "agreement": "The 4 methods with dispersion agree on the sign, and span 0.95 eV, or 23% of r²SCAN+rVV10's value. RPBE, without dispersion, has the same sign as r²SCAN+rVV10."}, {"quantity": "energy for the atom to leave as its plain halide", "definition": "[the starting surface] → [the surface without its Zr atom and 4 F] + ZrF₄", "eV": {"r²SCAN+rVV10": 3.45, "HSE06-D3(BJ)": 3.1, "rev-vdW-DF2": 2.56, "RPBE": 0.65, "ωB97M-V": 3.49}, "agreement": "The 4 methods with dispersion agree on the sign, and span 0.93 eV, or 27% of r²SCAN+rVV10's value. RPBE, without dispersion, has the same sign as r²SCAN+rVV10."}, {"quantity": "energy of the whole removal from this site", "definition": "[the starting surface] + 3 CH₃OH → [the surface without its Zr atom and 4 F] + ZrF(OCH₃)₃ + 3 HF", "eV": {"r²SCAN+rVV10": 4.81, "HSE06-D3(BJ)": 4.3, "rev-vdW-DF2": 3.83, "RPBE": 2.14, "ωB97M-V": 4.78}, "agreement": "The 4 methods with dispersion agree on the sign, and span 0.98 eV, or 20% of r²SCAN+rVV10's value. RPBE, without dispersion, has the same sign as r²SCAN+rVV10."}, {"quantity": "energy of the whole removal from the bulk crystal", "definition": "[one Zr atom's share of the bulk crystal] + 3 CH₃OH → ZrF(OCH₃)₃ + 3 HF", "eV": {"r²SCAN+rVV10": 3.95, "HSE06-D3(BJ)": 3.49, "rev-vdW-DF2": 3.15, "RPBE": 1.87, "ωB97M-V": 3.91}, "agreement": "The 4 methods with dispersion agree on the sign, and span 0.80 eV, or 20% of r²SCAN+rVV10's value. RPBE, without dispersion, has the same sign as r²SCAN+rVV10."}, {"quantity": "energy to take up the last ligand from another reagent", "definition": "[the surface with 2 OCH₃ on its Zr atom and 2 F fewer] + Si(CH₃)₃(OCH₃) → [the surface with 3 OCH₃ on its Zr atom and 3 F fewer] + SiF(CH₃)₃", "eV": {"r²SCAN+rVV10": -0.08, "HSE06-D3(BJ)": -0.03, "rev-vdW-DF2": -0.03, "RPBE": 0.33, "ωB97M-V": -0.07}, "agreement": "The 4 methods with dispersion agree on the sign, and span 0.05 eV. RPBE, without dispersion, has the opposite sign to r²SCAN+rVV10."}, {"quantity": "energy of the whole removal from this site by that reagent", "definition": "[the starting surface] + 3 Si(CH₃)₃(OCH₃) → [the surface without its Zr atom and 4 F] + ZrF(OCH₃)₃ + 3 SiF(CH₃)₃", "eV": {"r²SCAN+rVV10": 3.17, "HSE06-D3(BJ)": 2.78, "rev-vdW-DF2": 2.32, "RPBE": 0.3, "ωB97M-V": 3.23}, "agreement": "The 4 methods with dispersion agree on the sign, and span 0.91 eV, or 29% of r²SCAN+rVV10's value. RPBE, without dispersion, has the same sign as r²SCAN+rVV10."}], "notes": ["In the search for the surface with 2 OCH₃ on its Zr atom and 2 F fewer, the learned potential met a form 0.12 eV below its own lowest, in which a ligand was no longer bonded to the reacting atom, and which DFT didn't calculate. That form was passed over, so the state may be metastable.", "In the search for the surface with 3 OCH₃ on its Zr atom and 3 F fewer, the learned potential met a form 0.29 eV below its own lowest, in which a ligand was no longer bonded to the reacting atom, and which DFT didn't calculate. That form was passed over, so the state may be metastable."], "states": {"about": "All of these are r²SCAN+rVV10's, unless a key names another method. An atom's number is its place in the cell, and a bonded neighbour is any atom within about 1.3 times the sum of the covalent radii. A slab's gap and edges are those of the whole thin slab at its k-points, surface states and underside included, so they aren't the material's own. Where a molecule has no bound empty level, its LUMO is a state of its box. The dipole is the whole cell's, and is positive where its positive end is on top. Numbers differ from state to state. Positions are those of the reacting atom, its ligands and their bonded neighbours, or of the atoms around a vacancy, with the vacuum along +z.", "each": [{"state": "the starting surface", "formula": "Zr₃₂F₁₂₈", "bonded_neighbours_Å": {"Zr25": "F143 1.87, F133 2.02, F110 2.03, F119 2.04, F124 2.05, F116 2.12"}, "bonds_that_tie_it_to_the_surface_Å": {"Zr25": [2.02, 2.03, 2.04, 2.05, 2.12]}, "bader_charges_e": {"Zr25": 2.88}, "gap_eV": {"r²SCAN+rVV10": 5.56, "HSE06-D3(BJ)": 7.06}, "band_edges_from_the_vacuum_eV": {"r²SCAN+rVV10": {"highest_filled": -10.82, "lowest_empty": -5.26}, "HSE06-D3(BJ)": {"highest_filled": -11.98, "lowest_empty": -4.92}}, "dipole_e_Å": 0.01, "positions_Å": "Zr25 15.18 11.83 17.91; F110 17.09 11.22 18.23; F116 15.98 12.85 16.23; F119 13.26 11.81 17.20; F124 15.23 10.32 16.52; F133 14.82 13.74 18.44; F143 14.66 11.03 19.52"}, {"state": "the surface with 2 OCH₃ on its Zr atom and 2 F fewer", "formula": "Zr₃₂C₂H₆O₂F₁₂₆", "other_starts_relaxed_by_dft_lie_higher_by_eV": [0.0, 0.0, 0.26], "bonded_neighbours_Å": {"Zr25": "O159 1.87, O164 2.10, F119 2.07, F110 2.07, F124 2.10, F116 2.15, C165 2.89"}, "bonds_that_tie_it_to_the_surface_Å": {"Zr25": [2.07, 2.07, 2.1, 2.15]}, "ligands'_bonds_to_metal_atoms_Å": ["OCH₃: O159–Zr25 1.87", "OCH₃: O164–Zr24 2.28, O164–Zr25 2.10"], "rise_from_its_starting_place_Å": 0.02, "bader_charges_e": {"Zr25": 2.77, "O159": -1.17, "O164": -1.22, "sum over the ligands": -1.13}, "gap_eV": {"r²SCAN+rVV10": 3.83, "HSE06-D3(BJ)": 5.0}, "dipole_e_Å": 0.68}, {"state": "the surface with 3 OCH₃ on its Zr atom and 3 F fewer", "formula": "Zr₃₂C₃H₉O₃F₁₂₅", "other_starts_relaxed_by_dft_lie_higher_by_eV": [0.0, 0.08, 0.15], "bonded_neighbours_Å": {"Zr25": "O158 1.88, O168 2.12, O163 2.13, F118 2.09, F123 2.11, F115 2.15, C169 2.82"}, "bonds_that_tie_it_to_the_surface_Å": {"Zr25": [2.09, 2.11, 2.15]}, "ligands'_bonds_to_metal_atoms_Å": ["OCH₃: O158–Zr25 1.88", "OCH₃: O163–Zr24 2.27, O163–Zr25 2.13", "OCH₃: O168–Zr21 2.21, O168–Zr25 2.12"], "rise_from_its_starting_place_Å": 0.06, "bader_charges_e": {"Zr25": 2.74, "O158": -1.18, "O163": -1.22, "O168": -1.21, "sum over the ligands": -1.78}, "gap_eV": {"r²SCAN+rVV10": 3.59, "HSE06-D3(BJ)": 4.8}, "band_edges_from_the_vacuum_eV": {"r²SCAN+rVV10": {"highest_filled": -7.83, "lowest_empty": -4.25}, "HSE06-D3(BJ)": {"highest_filled": -8.69, "lowest_empty": -3.89}}, "dipole_e_Å": 0.87, "positions_Å": "Zr21 18.56 9.63 17.95; Zr24 13.83 15.69 17.95; Zr25 15.17 11.83 17.97; F115 15.99 12.86 16.28; F118 13.28 11.84 17.05; F123 15.31 10.33 16.50; O158 14.49 10.69 19.30; C159 14.05 9.64 20.13; H160 14.19 9.93 21.18; H161 12.99 9.46 19.95; H162 14.62 8.74 19.92; O163 14.66 13.74 18.75; C164 14.37 13.70 20.18; H165 15.06 14.38 20.70; H166 14.48 12.69 20.56; H167 13.34 14.02 20.36; O168 17.15 11.26 18.45; C169 17.34 11.81 19.77; H170 16.68 12.68 19.92; H171 17.10 11.05 20.53; H172 18.36 12.16 19.89"}, {"state": "CH₃OH", "formula": "CH₄O", "bonded_neighbours_Å": {"H1": "O2 0.96"}, "bader_charges_e": {"H1": 0.56, "O2": -1.11}}, {"state": "HF", "formula": "HF", "bonded_neighbours_Å": {"H1": "F2 0.92"}, "bader_charges_e": {"H1": 0.72, "F2": -0.72}}, {"state": "the surface without its Zr atom and 4 F", "formula": "Zr₃₁F₁₂₄", "other_starts_relaxed_by_dft_lie_higher_by_eV": [0.0, 0.06, 0.11, 0.2], "bonded_neighbours_Å": {"F121": "Zr27 1.91", "F129": "Zr24 1.89", "F109": "Zr21 1.89", "Zr24": "F139 1.89, F129 1.89, F114 2.02, F115 2.12, F140 2.15, F120 2.17", "Zr21": "F109 1.89, F137 1.89, F138 2.05, F110 2.08, F112 2.13, F124 2.15", "Zr23": "F144 1.86, F111 2.04, F113 2.07, F116 2.07, F132 2.08, F123 2.09", "Zr26": "F89 2.03, F69 2.04, F120 2.05, F91 2.05, F67 2.09, F131 2.10, F128 2.11", "F116": "Zr23 2.07, Zr7 2.21"}, "gap_eV": {"r²SCAN+rVV10": 5.34, "HSE06-D3(BJ)": 6.87}, "dipole_e_Å": -0.05, "positions_Å": "Zr21 18.72 9.60 18.00; Zr23 11.12 11.19 16.97; Zr24 13.94 15.61 17.89; Zr26 16.74 14.57 15.05; F109 17.22 10.01 19.06; F116 12.07 10.85 15.17; F121 15.20 10.43 16.27; F129 13.27 13.93 18.42"}, {"state": "ZrF(OCH₃)₃", "formula": "ZrC₃H₉O₃F", "bonded_neighbours_Å": {"Zr1": "O13 1.92, O3 1.92, O8 1.92, F2 1.93"}, "bader_charges_e": {"Zr1": 2.65, "F2": -0.73, "O3": -1.25, "O8": -1.25, "O13": -1.25}, "homo_lumo_gap_eV": {"r²SCAN+rVV10": 6.31, "HSE06-D3(BJ)": 6.84}, "positions_Å": "Zr1 9.17 9.49 8.96; F2 10.93 8.96 8.37; O3 7.98 7.99 8.81; C4 7.02 6.97 8.75; H5 7.42 6.11 8.21; H6 6.74 6.65 9.75; H7 6.13 7.33 8.23; O8 9.28 10.07 10.79; C9 9.21 10.52 12.11; H10 10.21 10.54 12.55; H11 8.59 9.85 12.71; H12 8.79 11.52 12.16; O13 8.55 10.93 7.84; C14 8.00 11.98 7.10; H15 8.65 12.22 6.25; H16 7.02 11.69 6.71; H17 7.89 12.87 7.72"}, {"state": "ZrF₄", "formula": "ZrF₄", "bonded_neighbours_Å": {"Zr1": "F5 1.90, F3 1.90, F2 1.90, F4 1.90"}, "bader_charges_e": {"Zr1": 2.75, "F5": -0.69}}, {"state": "Si(CH₃)₃(OCH₃)", "formula": "SiC₄H₁₂O", "bonded_neighbours_Å": {"Si1": "O14 1.65, C6 1.86, C10 1.87, C2 1.87"}, "bader_charges_e": {"Si1": 3.05, "C10": -0.73, "O14": -1.42}}, {"state": "SiF(CH₃)₃", "formula": "SiC₃H₉F", "bonded_neighbours_Å": {"Si1": "F2 1.61, C11 1.86, C3 1.86, C7 1.86"}, "bader_charges_e": {"Si1": 3.06, "F2": -0.88, "C11": -0.75}}]}, "run_times": ["r²SCAN+rVV10 relaxation in our DFT code, with the learned potential PET-MAD choosing the steps, 19 runs (155 to 172 atoms): 52 to 259 s each on 16 vCPUs (AMD EPYC, Intel Xeon).", "r²SCAN+rVV10 single point in our DFT code, with a search for lower electronic states, 19 runs (155 to 172 atoms): 105 to 727 s each on 16 vCPUs (AMD EPYC, Intel Xeon).", "search for low forms with the learned potential PET-MAD and D3(BJ), 7 runs (155 to 172 atoms): 2,111 to 5,942 s each on 16 vCPUs (AMD EPYC, Intel Xeon).", "search for low forms with the learned potential PET-MAD and D3(BJ), 3 runs (155 to 160 atoms): 2,904 to 3,748 s each on 32 vCPUs (AMD EPYC).", "rev-vdW-DF2 single point in our DFT code, with a search for lower electronic states, 5 runs (155 to 172 atoms): 51 to 161 s each on 16 vCPUs (AMD EPYC, Intel Xeon).", "RPBE single point in our DFT code, with a search for lower electronic states, 5 runs (155 to 172 atoms): 42 to 184 s each on 16 vCPUs (AMD EPYC, Intel Xeon).", "HSE06-D3(BJ) single point in our DFT code, with a search for lower electronic states, 2 runs (155 to 160 atoms): 21 to 23 s each on one H200.", "ωB97M-V single point in our DFT code, with a search for lower electronic states (160 atoms): 59 s on one H200.", "HSE06-D3(BJ) single point in our DFT code, with a search for lower electronic states, 2 runs (168 to 172 atoms): 1,407 to 1,659 s each on 16 vCPUs (Intel Xeon).", "a run of our DFT code that needed more memory, 2 runs (168 to 172 atoms): 1,294 to 1,854 s each on 16 vCPUs (Intel Xeon).", "ωB97M-V single point in our DFT code, with a search for lower electronic states, 2 runs (168 to 172 atoms): 1,920 to 4,371 s each on 32 vCPUs (AMD EPYC, Intel Xeon).", "search for a molecule's low forms with the learned potential OrbMol-v2, 6 runs (2 to 18 atoms): 9 to 38 s each on 8 vCPUs (AMD EPYC, Intel Xeon).", "r²SCAN+rVV10 relaxation of a molecule in our DFT code, with the learned potential OrbMol-v2 choosing the steps, 6 runs (2 to 18 atoms): 12 to 59 s each on 16 vCPUs (AMD EPYC, Intel Xeon).", "r²SCAN+rVV10 single point of a molecule in our DFT code, with a search for lower electronic states, 5 runs (2 to 18 atoms): 32 to 57 s each on 8 vCPUs (AMD EPYC).", "rev-vdW-DF2 single point of a molecule in our DFT code, with a search for lower electronic states, 5 runs (2 to 18 atoms): 18 to 36 s each on 8 vCPUs (AMD EPYC).", "RPBE single point of a molecule in our DFT code, with a search for lower electronic states, 5 runs (2 to 18 atoms): 9 to 18 s each on 8 vCPUs (AMD EPYC).", "HSE06-D3(BJ) single point of a molecule in our DFT code, with a search for lower electronic states, 3 runs (2 to 14 atoms): 19 to 38 s each on 8 vCPUs (AMD EPYC).", "ωB97M-V single point of a molecule in our DFT code, with a search for lower electronic states, 2 runs (2 to 6 atoms): 66 to 80 s each on 8 vCPUs (AMD EPYC).", "HSE06-D3(BJ) single point in our DFT code, with a search for lower electronic states (155 atoms): 22 s on one H100.", "ωB97M-V single point in our DFT code, with a search for lower electronic states, 2 runs (155 atoms): 62 to 63 s each on one H100.", "r²SCAN+rVV10 single point of a molecule in our DFT code, with a search for lower electronic states (17 atoms): 58 s on 16 vCPUs (AMD EPYC).", "rev-vdW-DF2 single point of a molecule in our DFT code, with a search for lower electronic states (17 atoms): 28 s on 16 vCPUs (AMD EPYC).", "RPBE single point of a molecule in our DFT code, with a search for lower electronic states (17 atoms): 19 s on 16 vCPUs (Intel Xeon).", "HSE06-D3(BJ) single point of a molecule in our DFT code, with a search for lower electronic states (17 atoms): 60 s on 16 vCPUs (Intel Xeon).", "ωB97M-V single point of a molecule in our DFT code, with a search for lower electronic states (17 atoms): 386 s on 16 vCPUs (Intel Xeon).", "HSE06-D3(BJ) single point of a molecule in our DFT code, with a search for lower electronic states, 2 runs (5 to 18 atoms): 10 to 12 s each on one H200.", "ωB97M-V single point of a molecule in our DFT code, with a search for lower electronic states, 3 runs (5 to 18 atoms): 14 to 20 s each on one H200.", "a run of our DFT code that needed more memory (14 atoms): 55 s on 8 vCPUs (AMD EPYC).", "r²SCAN+rVV10 single point of the bulk crystal in our DFT code, with a search for lower electronic states (30 atoms): 18 s on 16 vCPUs (AMD EPYC).", "rev-vdW-DF2 single point of the bulk crystal in our DFT code, with a search for lower electronic states (30 atoms): 11 s on 16 vCPUs (AMD EPYC).", "RPBE single point of the bulk crystal in our DFT code, with a search for lower electronic states (30 atoms): 10 s on 16 vCPUs (AMD EPYC).", "HSE06-D3(BJ) single point of the bulk crystal in our DFT code, with a search for lower electronic states (30 atoms): 23 s on one H200.", "ωB97M-V single point of the bulk crystal in our DFT code, with a search for lower electronic states (30 atoms): 36 s on one H200."]}